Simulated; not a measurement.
{"formula": "SrRhF6", "space_group": "R-3", "property": "lattice thermal conductivity", "of": {"temperature_K": 300}, "method": {"name": "harmonic phonons by finite displacements in r²SCAN", "program": "Our DFT code for the forces and phonopy 4.13 for the interpolation, with our own scripts for the force constants and sums", "known_error": "In our tests of r²SCAN, 11 of 136 crystals with a measured structure had an imaginary mode, and in 7 crystals whose lowest mode was at 20i to 73i cm⁻¹, VASP's lay within 9 cm⁻¹ of it."}, "notes": ["Wavevectors q are in the reciprocal axes of the conventional cell.", "The remaining notes are on the crystal's structure and ground state.", "r²SCAN can choose the wrong magnetic order, or give one to a crystal that really has none."], "caution": "Some of these results are doubtful; see the notes after them.", "structure": {"cell": {"a": 5.316, "c": 15.145}, "sites": [["Sr", "3a", 0, 0, 0], ["Rh", "3b", 0, 0, 0.5], ["F", "18f", 0.0284, 0.3039, 0.4254]], "relaxed_in": "r²SCAN", "starting_structure": "a calculated one from the Alexandria database"}, "values": {"conductivity_W_per_m_K": null}, "ground_state": {"method": "r²SCAN", "program": "our DFT code", "energy_above_hull_meV_per_atom": 36, "magnetic_order": "ferromagnetic", "kind_of_order_is_decided_in_this_method": false}, "notes_on_the_results": {"notes": ["No conductivity was calculated, since the Boltzmann equation needs every phonon to be real.", "There are imaginary modes at 1 of the 4 wavevectors that were calculated. The lowest calculated mode is 34i cm⁻¹ at q = (1/2, 0, 1/2). It has 65% of its kinetic energy on F and 35% on Sr. F moves furthest. So the crystal would distort at 0 K, unless zero-point motion prevents it. Heat can make such a structure stable, which harmonic phonons can't show.", "The remaining notes are on the crystal's structure and ground state.", "The crystal lies 36 meV per atom above another structure of this formula, one built by analogy with a form of BaIrF₆, in space group R-3 too but with its atoms arranged differently.", "Another structure of this formula, one from the Materials Project in space group R-3m, lies 30 meV per atom below the crystal.", "The magnetic order is undecided, since the lowest states are too close to rank with confidence.", "The gap depends on the order: in r²SCAN and on the same k-points, another state, with opposed spins and no net moment, has a gap that is 0.13 eV wider.", "Without a U, the gap in r²SCAN of a compound with moments on an open d shell can be several times too narrow.", "The ground state leaves out spin–orbit coupling, which is strong on Rh, and can change or remove the moments, and with them the order and any gap."]}, "run_times": {"this_property": ["Our DFT code, r²SCAN single point, 43 runs (spin-polarised): from 7 s (8 atoms, 8×8×8 k-mesh) to 1.8 min (16 atoms, 256 k-points) on 16 vCPUs (AMD EPYC), summing to 40 min.", "Our DFT code, PBEsol+U single point, 5 runs (8 atoms, spin-polarised): from 4 s (50 k-points, light settings) to 13 s (7×7×7 k-mesh) on 4 vCPUs (AMD EPYC), summing to 37 s.", "Our DFT code, PBEsol+U search for the lowest filling of the orbitals, 2 runs (8 atoms, 25 k-points, spin-polarised, light settings): 3 to 17 s each on 4 vCPUs (AMD EPYC).", "Our DFT code, PBEsol+U relaxation (8 atoms, 98 k-points, spin-polarised, 8 steps): 21 s on 4 vCPUs (AMD EPYC).", "Our DFT code, PBEsol+U single point with band energies, 2 runs (8 atoms, 7×7×7 k-mesh, spin-polarised): 17 s (bands at 56 k-points) and 19 s (bands at 91 k-points) on 4 vCPUs (AMD EPYC).", "Our DFT code, PBEsol+U DFPT permittivity and Born charges with their ground state (8 atoms, 200 k-points, further k-points of its own for the field's response, spin-polarised): 24 s on 16 vCPUs (AMD EPYC).", "phonopy, phonon spectrum and thermal properties from given force constants (8 atoms): 3 s on 4 vCPUs (Intel Xeon).", "phonopy, phonon density of states from given force constants (8 atoms): 2 s on 4 vCPUs (Intel Xeon).", "Together these used 11 vCPU-hours."]}}